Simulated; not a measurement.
{"formula": "Sr2MnTiO6", "space_group": "P4/mmm", "property": "electric field gradients and quadrupole couplings", "method": {"name": "r²SCAN+U (U = 1.7 eV on Mn and 1.4 eV on Ti)", "program": "dft", "known_error": "In our tests on 74 crystals, none a known magnet or with a U, 83 quadrupole couplings lay typically 10% from the measured ones, but small ones can be far off, and in four salts with nearly degenerate d orbitals Fe's Mössbauer splittings were mostly 1.6 to 3 times too large."}, "notes": ["The gradients are for atoms at rest. Vzz is the tensor's principal value of largest size. A coupling is the size of eQVzz/h, for the isotope's tabulated quadrupole moment Q (Stone, IAEA, INDC(NDS)-0833, 2021). A site's number counts its element's sites in the structure's order.", "The gradients are those of the magnetic state, whose order, uneven filling of the orbitals or slight distortion can give a site a gradient or an asymmetry that the structure's symmetry forbids. Where it makes a site's atoms differ, the largest is given. An NQR line leaves out the hyperfine field of that order, which would split it.", "The remaining notes are on the crystal's structure and ground state.", "In our tests on oxides, the gap in r²SCAN with a U missed measured ones by 0.5 eV on average, and was about as often too wide as too narrow.", "r²SCAN+U can choose the wrong magnetic order, or give one to a crystal that really has none."], "caution": "Some of these results are doubtful; see the notes after them.", "values": {"sites": {"Sr": {"Vzz_1e21_V_per_m2": -0.76, "asymmetry": 0.85, "isotope": "87Sr", "quadrupole_coupling_size_MHz": 5.61, "highest_NQR_line_MHz": 0.877}, "Mn": {"Vzz_1e21_V_per_m2": 3.53, "asymmetry": 0.0, "Vzz_axis": "along c (towards a neighbouring O)", "isotope": "55Mn", "quadrupole_coupling_size_MHz": 28.1, "highest_NQR_line_MHz": 8.44}, "Ti": {"Vzz_1e21_V_per_m2": -2.62, "asymmetry": 0.0, "isotope": "49Ti", "quadrupole_coupling_size_MHz": 15.7, "highest_NQR_line_MHz": 3.35}, "O1": {"Vzz_1e21_V_per_m2": 12.9, "asymmetry": 0.0, "isotope": "17O", "quadrupole_coupling_size_MHz": 8.0, "highest_NQR_line_MHz": 2.4}, "O2": {"Vzz_1e21_V_per_m2": 1.76, "asymmetry": 0.0, "isotope": "17O", "quadrupole_coupling_size_MHz": 1.09, "highest_NQR_line_MHz": 0.326}, "O3": {"Vzz_1e21_V_per_m2": 7.44, "asymmetry": 0.02, "isotope": "17O", "quadrupole_coupling_size_MHz": 4.6, "highest_NQR_line_MHz": 1.38}}}, "structure": {"cell": {"a": 5.441, "c": 3.863}, "sites": [["Sr", "2e", 0, 0.5, 0.5], ["Mn", "1a", 0, 0, 0], ["Ti", "1c", 0.5, 0.5, 0], ["O", "1b", 0, 0, 0.5], ["O", "1d", 0.5, 0.5, 0.5], ["O", "4j", 0.2461, 0.2461, 0]], "relaxed_in": "r²SCAN+U (U = 1.7 eV on Mn and 1.4 eV on Ti)", "starting_structure": "a calculated one from the Materials Project"}, "ground_state": {"method": "r²SCAN+U", "program": "dft", "energy_above_hull_meV_per_atom": 10, "magnetic_order": "antiferromagnetic"}, "notes_on_the_results": {"notes": ["By Löwdin's projections, Mn's d orbitals hold 4.97 electrons, and dxy + dx²−y² − (dxz + dyz)/2 − dz² is +0.03, with z along the axis of Vzz. These counts move charge from anions to cations, so they compare only between sites with like neighbours, and to about 0.03 electron. A positive imbalance makes Vzz more positive, but uneven p orbitals, which aren't counted, often outweigh it.", "Where the asymmetry is near 1, Vzz's sign and axis say little.", "The remaining notes are on the crystal's structure and ground state.", "The crystal lies 10 meV per atom above another structure of this formula, one from the Materials Project in space group Fm-3m."]}, "run_times": {"this_property": ["r²SCAN+U single point with electric field gradients (20 atoms, 192 k-points, spin-polarised): 11 s on 16 vCPUs (AMD EPYC).", "r²SCAN+U single point (20 atoms, 192 k-points, spin-polarised): 15 s on 16 vCPUs (AMD EPYC).", "Together these used 6.9 vCPU-minutes."]}}